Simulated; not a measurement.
{"formula": "NaBeN", "space_group": "Cmce", "property": "Bader charges", "method": {"name": "r²SCAN, with Bader's analysis of the density", "program": "our DFT code", "known_error": "In our tests on over 100 crystals, our DFT code's and VASP's mean charges of an element differed by 0.01 e in the median, and by about 0.3 e at most, in perchlorates, where our DFT code's match a calculation with all the electrons."}, "notes": ["A Bader charge is not an oxidation state: in a salt it's usually smaller, and in an alloy it also counts how the atoms share the space.", "Our own script averages the atoms' charges, and gives any maximum of the density on a bond between two like atoms of a non-metal or metalloid to those atoms.", "The remaining notes are on the crystal's structure and ground state.", "The gap in r²SCAN is typically 20 to 30% too narrow, by our tests."], "structure": {"cell": {"a": 8.116, "b": 5.638, "c": 5.657}, "sites": [["Na", "8d", 0.1756, 0, 0], ["Be", "8f", 0, 0.1299, 0.3695], ["N", "8f", 0, 0.1656, 0.6636]], "relaxed_in": "r²SCAN", "starting_structure": "a calculated one, made by putting other elements into a structure from the Materials Project or the Crystallography Open Database and relaxing it with the learned potential PET-OMat"}, "values": {"mean_charges_e": {"Na": 0.82, "Be": 1.68, "N": -2.51}, "mean_basin_volumes_Å3": {"Na": 8.6, "Be": 1.8, "N": 22.0}}, "ground_state": {"method": "r²SCAN", "program": "our DFT code", "energy_above_hull_meV_per_atom": 0, "magnetic_order": "none"}, "notes_on_the_results": {"notes": ["The remaining notes are on the crystal's structure and ground state.", "The crystal's relaxation began in space group P2_1/c with 12 atoms in the primitive cell, and ended within 0.03 Å of the higher symmetry of space group Cmce."]}, "run_times": {"this_property": ["Our DFT code, r²SCAN single point with Bader charges (12 atoms, 300 k-points): 25 s on 4 vCPUs (Intel Xeon)."]}}